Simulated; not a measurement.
{"formula": "TaNb2WSe8", "space_group": "Imm2", "property": "electric field gradients and quadrupole couplings", "method": {"name": "r²SCAN+rVV10", "program": "dft", "known_error": "In our tests on 74 crystals, none a known magnet or with a U, 83 quadrupole couplings lay typically 10% from the measured ones, but small ones can be far off, and in four salts with nearly degenerate d orbitals Fe's Mössbauer splittings were mostly 1.6 to 3 times too large."}, "notes": ["The gradients are for atoms at rest. Vzz is the tensor's principal value of largest size. A coupling is the size of eQVzz/h, for the isotope's tabulated quadrupole moment Q (Stone, IAEA, INDC(NDS)-0833, 2021). A site's number counts its element's sites in the structure's order.", "Spin–orbit coupling is left out, which can move the gradients at and beside Ta and W. In our tests it moved some heavy elements' by next to nothing, and Bi's in Bi₂Se₃ by over half.", "We haven't compared a gradient at W with measurement, so the known error doesn't cover it.", "The remaining notes are on the crystal's structure and ground state.", "r²SCAN+rVV10 can give a metal moments that are too large, or that the real one lacks, and can choose the wrong order."], "caution": "Some of these results are doubtful; see the notes after them.", "structure": {"cell": {"a": 3.424, "b": 25.707, "c": 5.937}, "sites": [["Ta", "2a", 0, 0, 0], ["Nb", "4d", 0, 0.2499, 0.0064], ["W", "2b", 0, 0.5, 0.0137], ["Se", "4d", 0, 0.0628, 0.344], ["Se", "4d", 0, 0.1846, 0.6735], ["Se", "4d", 0, 0.3155, 0.6739], ["Se", "4d", 0, 0.4351, 0.3379]], "relaxed_in": "r²SCAN+rVV10", "starting_structure": "a calculated one, made by putting other elements into a structure from the Materials Project or the Crystallography Open Database and relaxing it with the learned potential PET-OMat"}, "values": {"sites": {"Ta": {"Vzz_1e21_V_per_m2": -16.8, "asymmetry": 0.01, "isotope": "181Ta", "quadrupole_coupling_size_MHz": 1289, "highest_NQR_line_MHz": 276}, "Nb": {"Vzz_1e21_V_per_m2": -7.64, "asymmetry": 0.02, "Vzz_axis": "along b", "isotope": "93Nb", "quadrupole_coupling_size_MHz": 59.1, "highest_NQR_line_MHz": 9.85}, "W": {"Vzz_1e21_V_per_m2": -17.4, "asymmetry": 0.02}, "Se1": {"Vzz_1e21_V_per_m2": -11.0, "asymmetry": 0.55}, "Se2": {"Vzz_1e21_V_per_m2": -5.83, "asymmetry": 0.03}, "Se3": {"Vzz_1e21_V_per_m2": -6.07, "asymmetry": 0.01}, "Se4": {"Vzz_1e21_V_per_m2": 7.48, "asymmetry": 0.63}}}, "ground_state": {"method": "r²SCAN+rVV10", "program": "dft", "energy_above_hull_meV_per_atom": 14, "magnetic_order": "antiferromagnetic"}, "notes_on_the_results": {"notes": ["By Löwdin's projections, Nb's d orbitals hold 4.10 electrons, and dxy + dx²−y² − (dxz + dyz)/2 − dz² is −0.03, with z along the axis of Vzz. These counts move charge from anions to cations, so they compare only between sites with like neighbours, and to about 0.03 electron. A positive imbalance makes Vzz more positive, but uneven p orbitals, which aren't counted, often outweigh it.", "At Ta, W, Se1, Se2, Se3 and Se4, a coarser mesh of k-points may change the gradient by up to a quarter, or by 0.04 × 10²¹ V/m² where it is small.", "The gradients are those of the magnetic state, whose order, uneven filling of the orbitals or slight distortion can give a site a gradient or an asymmetry that the structure's symmetry forbids. Where it makes a site's atoms differ, the largest is given. Vzz runs from −5.83 to −5.25 at Se2 and from −6.07 to −5.47 at Se3. An NQR line leaves out the hyperfine field of that order, which would split it."]}, "run_times": {"this_property": ["r²SCAN+rVV10 single point with electric field gradients, 2 runs (24 atoms, spin-polarised): 11 min (400 k-points) and 12 min (192 k-points) on 16 vCPUs (AMD EPYC).", "r²SCAN+rVV10 single point (24 atoms, 240 k-points, spin-polarised): 6.8 min on 16 vCPUs (AMD EPYC).", "Together these used 7.8 vCPU-hours."]}}